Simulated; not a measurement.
{"formula": "BaYZn3GaO7", "space_group": "P6_3mc", "property": "lattice thermal conductivity", "of": {"temperature_K": 300}, "method": {"name": "harmonic phonons by finite displacements in r²SCAN", "program": "Our DFT code for the forces and phonopy 4.13 for the interpolation, with our own scripts for the force constants and sums", "known_error": "In our tests of r²SCAN, 11 of 136 crystals with a measured structure had an imaginary mode, and in 7 crystals whose lowest mode was at 20i to 73i cm⁻¹, VASP's lay within 9 cm⁻¹ of it."}, "notes": ["The remaining notes are on the crystal's structure and ground state.", "The gap in r²SCAN is typically 20 to 30% too narrow, by our tests."], "caution": "Some of these results are doubtful; see the notes after them.", "structure": {"cell": {"a": 6.336, "c": 10.304}, "sites": [["Ba", "2b", "1/3", "2/3", 0], ["Y", "2b", "1/3", "2/3", 0.3488], ["Zn", "6c", 0.1708, 0.8292, 0.6643], ["Ga", "2a", 0, 0, 0.4137], ["O", "2a", 0, 0, 0.2326], ["O", "6c", 0.1588, 0.8412, 0.4719], ["O", "6c", 0.4929, 0.5071, 0.2144]], "relaxed_in": "r²SCAN", "starting_structure": "a calculated one from the Materials Project"}, "values": {"conductivity_W_per_m_K": null}, "ground_state": {"method": "r²SCAN", "program": "our DFT code", "energy_above_hull_meV_per_atom": 0, "magnetic_order": "none"}, "notes_on_the_results": {"notes": ["No conductivity was calculated, since the Boltzmann equation needs every phonon to be real.", "There are imaginary modes at 4 of the 4 wavevectors that were calculated. The lowest calculated mode is 70i cm⁻¹ at M. It has 94% of its kinetic energy on O. O moves furthest. So the crystal would distort at 0 K, unless zero-point motion prevents it. Heat can make such a structure stable, which harmonic phonons can't show."]}, "run_times": {"this_property": ["Our DFT code, r²SCAN single point (26 atoms, 144 k-points): 65 s on 4 vCPUs (AMD EPYC).", "Our DFT code, r²SCAN single point, 76 runs: from 30 s (26 atoms, 144 k-points) to 2.3 min (52 atoms, 72 k-points) on 16 vCPUs (AMD EPYC), summing to 85 min.", "Our DFT code, r²SCAN DFPT permittivity and Born charges with their ground state (26 atoms, 75 k-points, further k-points of its own for the field's response): 30 s on 16 vCPUs (AMD EPYC).", "phonopy, phonon spectrum and thermal properties from given force constants (26 atoms): 8 s on 4 vCPUs (AMD EPYC).", "phonopy, phonon density of states from given force constants (26 atoms): 4 s on 4 vCPUs (AMD EPYC).", "Together these used 23 vCPU-hours."]}}